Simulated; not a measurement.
{"material": "amorphous Zr₁O₁.₄₅N₀.₃₆ on monolayer MoTe₂", "family": "amorphous insulators on monolayer channels", "design": {"channel": "MoTe2", "host": "Zr", "guest": null, "share": 0.5, "nitrogen": 0.2}, "what": "one periodic stack of amorphous Zr₁O₁.₄₅N₀.₃₆ and monolayer MoTe₂, with two interfaces", "formula": "Mo12Zr49H8N18O75Te24", "method": "A stack is periodic, with one perfect trigonal prismatic sheet of 12 formula units between the two faces of a film of the insulator. The film was melted and quenched alone by the learned potential PET-MAD, with every mass set to 25 u, and four hydrogens on each face, which extra anions balance (two H₂O in an oxide). Restraints kept it within 21 Å, the anions apart, and each hydrogen on an anion near its face. That potential, with D3's dispersion, laid the sheet on the film and set the stack's height. Then r²SCAN+rVV10 relaxed its atoms for up to about eight steps at Γ, and r²SCAN at one other k-point lined up the sheet and the film's middle by the potentials at their atoms. The insulator's edges are medians over 6 cells of the glass alone, which PET-MAD quenched and r²SCAN relaxed. They are from PBE0 with 1/ε∞ of exact exchange, in one snapshot of PET-MAD's zero-point and 300 K vibrations. The sheet is cut from the 2H crystal, as r²SCAN+rVV10 relaxes that. Its edges are the free sheet's in HSE06, each moved as spin–orbit coupling moves r²SCAN's. The code is our DFT code, but for the crystal, the spin–orbit shifts and the glass's ε∞, which are VASP's.", "check_against_measurements": {"summary": "This method failed its check, against 20 barriers for holes by photoemission on MoS₂ and WS₂ of one or more layers. A change of insulator was 1.31 eV off (root mean square), where 0.5 was allowed and predicting no change gives 1.28. The values were 1.0 eV off, and the worst, one each of TiO₂ and ZnO, 2.5 eV. Three changes of channel on silica were 0.95 eV off, against 0.57. Six conduction edges by internal photoemission were from 0.4 eV too low to 1.4 eV too high. These figures are from before hydrogen was tethered to the anions in the melt. The channel's gap, which the barrier for electrons subtracts, is unchecked, as are the density, the permittivity and the bonds.", "properties": {}}, "caveats": ["The barriers rest on the dipoles of the film's faces, which the potential and the assumed amount of hydrogen set, and the standard errors leave that out. The potential feels no long-range field, and nothing keeps a film unpolarised. So a stack's barriers are for the film's middle, between faces whose own can differ by 2 eV. An insulator that is grown on a sheet may meet it quite differently, and its screening of the sheet's gap isn't included.", "A stack has a gap if r²SCAN gives it over 0.3 eV at its one k-point. The others are averaged in, and the mean is unsound if they are the majority.", "By our own rule, a cell is partly crystallised if its cations' strongest Bragg peak is over half a perfect crystal's. Glassy ones have 0.15 to 0.4 of it, and some lie between.", "The hybrid's gaps of these glasses can miss those of real films by about 2 eV either way. Silica's is 9.9 eV against a measured 8.9 (Afanas'ev and Stesmans, 2000).", "The quick quench leaves defects in some films, such as molecules of water, or silicon with under four anions."], "this_stack": {"electron_barrier_ev": 0.726, "hole_barrier_ev": 2.039, "r2scan_gap_at_one_k_point_ev": 1.476}, "mean_of_all_stacks": {"electron_barrier_ev": 1.17, "hole_barrier_ev": 1.595, "percent_with_a_gap": 100.0}, "partly_crystallised": false, "strongest_bragg_peak_of_the_cations": 0.266, "closest_pair_across_without_hydrogen": {"atoms": "Te–N", "angstrom": 2.95}, "hydrogens_on_no_anion": 0, "oxygens_with_two_or_more_hydrogens": 0, "quench_ps": 14.7, "structure_from_learned_potential": {"lattice_angstrom": [[12.271, 0.0, 0.0], [-6.135, 10.627, 0.0], [0.0, 0.0, 24.397]], "sites_fractional": [["Mo", 0.13, 0.6333, 0.077], ["Te", 0.7971, 0.3012, 0.0101], ["Te", 0.799, 0.3022, 0.1538], ["Mo", 0.2995, 0.9687, 0.0783], ["Te", 0.9636, 0.6343, 0.0043], ["Te", 0.9679, 0.6375, 0.1528], ["Mo", 0.1336, 0.1369, 0.0777], ["Te", 0.8005, 0.8015, 0.0043], ["Te", 0.8013, 0.8031, 0.1519], ["Mo", 0.2996, 0.4704, 0.0779], ["Te", 0.9675, 0.1382, 0.0041], ["Te", 0.9677, 0.1349, 0.1523], ["Mo", 0.4656, 0.8015, 0.0775], ["Te", 0.1312, 0.4671, 0.004], ["Te", 0.1339, 0.4712, 0.1525], ["Mo", 0.4664, 0.3027, 0.0782], ["Te", 0.1334, 0.969, 0.0045], ["Te", 0.1334, 0.9703, 0.1519], ["Mo", 0.6333, 0.6364, 0.0787], ["Te", 0.3003, 0.3038, 0.0034], ["Te", 0.2998, 0.3035, 0.1513], ["Mo", 0.8038, 0.9698, 0.0771], ["Te", 0.4673, 0.6358, 0.0042], ["Te", 0.466, 0.6368, 0.1522], ["Mo", 0.63, 0.1344, 0.08], ["Te", 0.2984, 0.8011, 0.0037], ["Te", 0.2959, 0.7984, 0.1501], ["Mo", 0.7994, 0.4713, 0.0804], ["Te", 0.4665, 0.1356, 0.0049], ["Te", 0.4636, 0.1349, 0.1528], ["Mo", 0.9671, 0.8025, 0.0783], ["Te", 0.634, 0.4697, 0.0053], ["Te", 0.631, 0.4691, 0.1529], ["Mo", 0.9677, 0.3027, 0.0801], ["Te", 0.6336, 0.9701, 0.0048], ["Te", 0.6383, 0.968, 0.1491], ["O", 0.7636, 0.1308, 0.461], ["O", 0.3543, 0.1706, 0.7043], ["O", 0.6093, 0.6682, 0.6161], ["Zr", 0.3028, 0.098, 0.381], ["Zr", 0.083, 0.2309, 0.3889], ["O", 0.1343, 0.8807, 0.6908], ["O", 0.246, 0.3834, 0.7497], ["O", 0.2496, 0.5809, 0.3986], ["Zr", 0.8527, 0.0245, 0.4918], ["Zr", 0.4031, 0.0952, 0.5415], ["Zr", 0.6944, 0.1068, 0.6041], ["O", 0.2414, 0.7791, 0.4474], ["O", 0.5546, 0.3635, 0.4884], ["O", 0.489, 0.0645, 0.6203], ["Zr", 0.2046, 0.6176, 0.8326], ["Zr", 0.9083, 0.0494, 0.698], ["O", 0.3147, 0.2081, 0.5221], ["O", 0.3317, 0.8388, 0.692], ["O", 0.5527, 0.241, 0.85], ["O", 0.618, 0.2497, 0.2743], ["N", 0.9112, 0.7893, 0.6091], ["Zr", 0.9351, 0.2588, 0.8312], ["N", 0.0739, 0.0496, 0.7106], ["O", 0.6517, 0.0268, 0.3283], ["Zr", 0.0506, 0.4609, 0.3481], ["N", 0.8453, 0.1369, 0.5579], ["O", 0.4969, 0.2769, 0.5945], ["Zr", 0.6063, 0.2788, 0.4287], ["O", 0.7277, 0.826, 0.5158], ["Zr", 0.1009, 0.42, 0.7186], ["O", 0.0936, 0.4187, 0.804], ["O", 0.9976, 0.7176, 0.4985], ["O", 0.1552, 0.1148, 0.4132], ["O", 0.2356, 0.1688, 0.793], ["Zr", 0.6795, 0.4082, 0.5504], ["Zr", 0.7979, 0.1453, 0.3782], ["N", 0.7685, 0.5345, 0.8235], ["O", 0.7545, 0.5868, 0.5162], ["O", 0.5814, 0.3503, 0.745], ["N", 0.3525, 0.8697, 0.3544], ["O", 0.3503, 0.7857, 0.8213], ["O", 0.7381, 0.1745, 0.8284], ["O", 0.0659, 0.2302, 0.8647], ["Zr", 0.1974, 0.4799, 0.4676], ["Zr", 0.9518, 0.921, 0.3803], ["Zr", 0.4225, 0.9441, 0.4422], ["O", 0.2597, 0.3625, 0.4374], ["O", 0.4677, 0.7177, 0.3187], ["O", 0.4897, 0.1033, 0.3888], ["Zr", 0.543, 0.6987, 0.5435], ["Zr", 0.7084, 0.6415, 0.3543], ["O", 0.0128, 0.3771, 0.5641], ["O", 0.7242, 0.5519, 0.2897], ["O", 0.396, 0.6734, 0.5961], ["O", 0.8499, 0.7179, 0.4117], ["N", 0.4352, 0.3836, 0.831], ["O", 0.061, 0.6302, 0.86], ["Zr", 0.8647, 0.7679, 0.5281], ["O", 0.3427, 0.0881, 0.3037], ["Zr", 0.636, 0.7942, 0.7572], ["O", 0.024, 0.5035, 0.6579], ["Zr", 0.1489, 0.9766, 0.7662], ["O", 0.173, 0.6028, 0.5194], ["Zr", 0.3569, 0.3437, 0.5783], ["O", 0.8847, 0.1319, 0.7672], ["O", 0.0474, 0.1475, 0.5118], ["O", 0.4722, 0.7199, 0.7197], ["Zr", 0.7175, 0.1434, 0.7439], ["N", 0.2859, 0.0133, 0.461], ["N", 0.3689, 0.9061, 0.5366], ["O", 0.5305, 0.111, 0.7431], ["O", 0.7359, 0.2745, 0.3742], ["O", 0.5855, 0.913, 0.5869], ["Zr", 0.0373, 0.2204, 0.5876], ["N", 0.8567, 0.3613, 0.7573], ["Zr", 0.45, 0.5918, 0.6659], ["N", 0.8846, 0.3785, 0.8822], ["O", 0.1716, 0.9568, 0.563], ["Zr", 0.3514, 0.7674, 0.2895], ["Zr", 0.1703, 0.5325, 0.595], ["Zr", 0.7469, 0.4053, 0.3104], ["N", 0.5412, 0.5843, 0.3973], ["Zr", 0.0729, 0.9646, 0.6312], ["O", 0.2252, 0.4022, 0.5638], ["Zr", 0.1611, 0.7621, 0.3734], ["Zr", 0.4264, 0.2061, 0.7925], ["Zr", 0.867, 0.57, 0.445], ["N", 0.0505, 0.2614, 0.6751], ["O", 0.7381, 0.2825, 0.5716], ["O", 0.9478, 0.0282, 0.6172], ["O", 0.7039, 0.2459, 0.6727], ["Zr", 0.5257, 0.2265, 0.6728], ["O", 0.9531, 0.2568, 0.3368], ["Zr", 0.4202, 0.913, 0.7629], ["O", 0.795, 0.8506, 0.7113], ["O", 0.9627, 0.9222, 0.4771], ["Zr", 0.4973, 0.0763, 0.3023], ["O", 0.4362, 0.2843, 0.3997], ["O", 0.8048, 0.827, 0.3328], ["Zr", 0.1539, 0.0564, 0.4924], ["O", 0.4066, 0.6088, 0.4815], ["O", 0.008, 0.5814, 0.397], ["Zr", 0.121, 0.7112, 0.6852], ["O", 0.1904, 0.7202, 0.6067], ["N", 0.9015, 0.0584, 0.4089], ["O", 0.1276, 0.6321, 0.7553], ["Zr", 0.7309, 0.3463, 0.8266], ["O", 0.1774, 0.3864, 0.3299], ["O", 0.6225, 0.6889, 0.819], ["O", 0.7285, 0.4901, 0.633], ["N", 0.0219, 0.3526, 0.4362], ["N", 0.2911, 0.5244, 0.8691], ["Zr", 0.6061, 0.5238, 0.7936], ["Zr", 0.237, 0.3532, 0.8324], ["Zr", 0.8446, 0.442, 0.6852], ["N", 0.4524, 0.933, 0.2468], ["O", 0.7504, 0.0639, 0.6745], ["Zr", 0.9532, 0.6457, 0.7997], ["O", 0.107, 0.8909, 0.3673], ["Zr", 0.4108, 0.8606, 0.6103], ["Zr", 0.2217, 0.2369, 0.701], ["O", 0.1623, 0.6475, 0.3088], ["O", 0.0556, 0.0866, 0.3246], ["O", 0.7124, 0.4709, 0.389], ["O", 0.3829, 0.4006, 0.6583], ["O", 0.4862, 0.4998, 0.5383], ["Zr", 0.7804, 0.673, 0.6649], ["O", 0.1938, 0.1795, 0.6164], ["O", 0.3174, 0.9986, 0.7917], ["N", 0.7844, 0.3955, 0.4809], ["Zr", 0.4496, 0.4348, 0.4486], ["O", 0.2492, 0.5375, 0.6713], ["O", 0.5408, 0.1328, 0.4906], ["O", 0.6095, 0.6037, 0.7178], ["N", 0.9107, 0.6314, 0.71], ["O", 0.0168, 0.8289, 0.8042], ["Zr", 0.8714, 0.2966, 0.5051], ["O", 0.9194, 0.4459, 0.2959], ["Zr", 0.4475, 0.6897, 0.4016], ["Zr", 0.1796, 0.7807, 0.523], ["O", 0.6052, 0.9458, 0.7679], ["O", 0.5246, 0.855, 0.4406], ["H", 0.5324, 0.9372, 0.2322], ["H", 0.2652, 0.4427, 0.3367], ["H", 0.6278, 0.938, 0.3216], ["H", 0.0169, 0.0887, 0.2906], ["H", 0.8471, 0.3342, 0.9186], ["H", 0.4628, 0.3788, 0.8703], ["H", 0.9499, 0.4702, 0.8901], ["H", 0.382, 0.5779, 0.8818]]}, "structure_after_r2scan": {"lattice_angstrom": [[12.271, 0.0, 0.0], [-6.135, 10.627, 0.0], [0.0, 0.0, 24.397]], "sites_fractional": [["Mo", 0.1196, 0.5704, 0.0791], ["Te", 0.7871, 0.2367, 0.009], ["Te", 0.7882, 0.2391, 0.1526], ["Mo", 0.2895, 0.9097, 0.0788], ["Te", 0.9562, 0.5756, 0.006], ["Te", 0.9555, 0.5747, 0.1535], ["Mo", 0.123, 0.0737, 0.0777], ["Te", 0.7926, 0.742, 0.0039], ["Te", 0.79, 0.741, 0.1518], ["Mo", 0.2884, 0.4094, 0.0773], ["Te", 0.958, 0.0757, 0.0037], ["Te", 0.9582, 0.073, 0.1526], ["Mo", 0.4575, 0.7393, 0.0779], ["Te", 0.1199, 0.4066, 0.0042], ["Te", 0.1235, 0.4068, 0.1533], ["Mo", 0.4585, 0.2449, 0.0754], ["Te", 0.1236, 0.9075, 0.0042], ["Te", 0.1239, 0.9094, 0.1531], ["Mo", 0.6238, 0.5745, 0.0772], ["Te", 0.2886, 0.2425, 0.003], ["Te", 0.2913, 0.2429, 0.1502], ["Mo", 0.7934, 0.909, 0.0773], ["Te", 0.4571, 0.5743, 0.0036], ["Te", 0.4568, 0.5729, 0.1516], ["Mo", 0.6177, 0.0702, 0.0791], ["Te", 0.2878, 0.7395, 0.0057], ["Te", 0.2889, 0.7389, 0.1511], ["Mo", 0.7891, 0.4093, 0.0792], ["Te", 0.4552, 0.0733, 0.0035], ["Te", 0.4546, 0.0806, 0.1507], ["Mo", 0.9585, 0.7425, 0.0789], ["Te", 0.627, 0.4104, 0.0026], ["Te", 0.6213, 0.4084, 0.1516], ["Mo", 0.9587, 0.2397, 0.0796], ["Te", 0.6231, 0.907, 0.0042], ["Te", 0.6271, 0.9054, 0.1499], ["O", 0.7658, 0.1434, 0.4614], ["O", 0.347, 0.1726, 0.7022], ["O", 0.613, 0.6842, 0.6137], ["Zr", 0.3054, 0.1096, 0.3801], ["Zr", 0.0863, 0.2432, 0.3875], ["O", 0.1366, 0.8966, 0.6902], ["O", 0.2526, 0.4042, 0.7495], ["O", 0.2467, 0.5918, 0.4], ["Zr", 0.8541, 0.038, 0.4922], ["Zr", 0.404, 0.1087, 0.5417], ["Zr", 0.6977, 0.1257, 0.6049], ["O", 0.243, 0.7931, 0.4478], ["O", 0.5548, 0.3777, 0.4876], ["O", 0.489, 0.0796, 0.6208], ["Zr", 0.2064, 0.6359, 0.8325], ["Zr", 0.9107, 0.069, 0.6988], ["O", 0.3156, 0.221, 0.5222], ["O", 0.334, 0.8571, 0.6933], ["O", 0.5582, 0.2597, 0.8498], ["O", 0.6188, 0.2557, 0.2754], ["N", 0.9134, 0.8076, 0.6093], ["Zr", 0.9428, 0.2737, 0.8355], ["N", 0.0752, 0.0662, 0.7106], ["O", 0.6538, 0.0359, 0.3306], ["Zr", 0.0517, 0.4728, 0.3488], ["N", 0.8475, 0.1525, 0.5581], ["O", 0.4985, 0.2923, 0.5939], ["Zr", 0.6055, 0.2914, 0.4279], ["O", 0.7302, 0.8409, 0.5157], ["Zr", 0.1089, 0.4387, 0.7192], ["O", 0.0945, 0.4315, 0.8049], ["O", 0.9995, 0.7306, 0.4986], ["O", 0.1558, 0.1247, 0.4121], ["O", 0.2412, 0.1914, 0.7902], ["Zr", 0.6796, 0.4234, 0.5496], ["Zr", 0.8022, 0.1599, 0.3784], ["N", 0.7662, 0.5487, 0.8227], ["O", 0.7571, 0.6016, 0.5156], ["O", 0.5622, 0.3668, 0.7415], ["N", 0.3583, 0.8761, 0.3556], ["O", 0.3525, 0.8029, 0.8204], ["O", 0.7452, 0.1945, 0.8308], ["O", 0.0741, 0.2446, 0.8662], ["Zr", 0.1967, 0.4887, 0.4687], ["Zr", 0.9545, 0.9332, 0.3794], ["Zr", 0.4248, 0.9557, 0.4432], ["O", 0.258, 0.3711, 0.4365], ["O", 0.4583, 0.7129, 0.318], ["O", 0.4909, 0.1134, 0.3888], ["Zr", 0.5439, 0.7115, 0.5411], ["Zr", 0.7088, 0.6539, 0.3525], ["O", 0.0149, 0.3931, 0.5628], ["O", 0.7234, 0.5613, 0.2889], ["O", 0.401, 0.6904, 0.5941], ["O", 0.8524, 0.7309, 0.4098], ["N", 0.4379, 0.3998, 0.834], ["O", 0.0588, 0.6439, 0.8581], ["Zr", 0.8677, 0.7824, 0.528], ["O", 0.3436, 0.0911, 0.3037], ["Zr", 0.6369, 0.8123, 0.7578], ["O", 0.0267, 0.5177, 0.6587], ["Zr", 0.1527, 0.9939, 0.7647], ["O", 0.178, 0.617, 0.5193], ["Zr", 0.3579, 0.357, 0.5781], ["O", 0.8957, 0.1634, 0.7667], ["O", 0.0483, 0.159, 0.5125], ["O", 0.4786, 0.7429, 0.7157], ["Zr", 0.7227, 0.1693, 0.746], ["N", 0.2894, 0.0278, 0.4608], ["N", 0.3702, 0.9195, 0.5371], ["O", 0.5346, 0.1329, 0.7446], ["O", 0.7374, 0.287, 0.3752], ["O", 0.5894, 0.934, 0.5888], ["Zr", 0.0388, 0.2355, 0.5873], ["N", 0.8489, 0.3859, 0.7605], ["Zr", 0.4554, 0.6101, 0.6645], ["N", 0.8963, 0.3968, 0.8884], ["O", 0.1734, 0.9722, 0.5627], ["Zr", 0.3523, 0.773, 0.2885], ["Zr", 0.1715, 0.5459, 0.5949], ["Zr", 0.746, 0.4149, 0.3099], ["N", 0.5429, 0.5979, 0.3972], ["Zr", 0.0757, 0.983, 0.6314], ["O", 0.2271, 0.4166, 0.5622], ["Zr", 0.164, 0.7733, 0.3732], ["Zr", 0.4302, 0.224, 0.793], ["Zr", 0.8684, 0.584, 0.4441], ["N", 0.0593, 0.2816, 0.6743], ["O", 0.7409, 0.2996, 0.5714], ["O", 0.9494, 0.0463, 0.6186], ["O", 0.7035, 0.2664, 0.6738], ["Zr", 0.5217, 0.2407, 0.6728], ["O", 0.9565, 0.2691, 0.3363], ["Zr", 0.4247, 0.9341, 0.7639], ["O", 0.7965, 0.8735, 0.7132], ["O", 0.9641, 0.9347, 0.4761], ["Zr", 0.4991, 0.0818, 0.302], ["O", 0.4377, 0.2961, 0.3987], ["O", 0.8053, 0.8401, 0.3327], ["Zr", 0.156, 0.0696, 0.4914], ["O", 0.4058, 0.6112, 0.4796], ["O", 0.0108, 0.5946, 0.3983], ["Zr", 0.1262, 0.728, 0.6853], ["O", 0.1925, 0.7338, 0.6072], ["N", 0.9047, 0.0721, 0.4089], ["O", 0.132, 0.6421, 0.754], ["Zr", 0.7399, 0.3654, 0.8357], ["O", 0.1802, 0.4011, 0.3301], ["O", 0.6211, 0.7028, 0.8185], ["O", 0.7328, 0.5094, 0.6324], ["N", 0.0209, 0.3635, 0.4362], ["N", 0.2944, 0.5418, 0.8676], ["Zr", 0.6048, 0.5382, 0.7932], ["Zr", 0.2427, 0.3699, 0.8323], ["Zr", 0.8463, 0.4601, 0.6847], ["N", 0.4606, 0.9379, 0.247], ["O", 0.7571, 0.0905, 0.6761], ["Zr", 0.9507, 0.658, 0.7982], ["O", 0.1109, 0.9031, 0.3671], ["Zr", 0.4145, 0.8773, 0.6112], ["Zr", 0.2257, 0.254, 0.7011], ["O", 0.1624, 0.6592, 0.309], ["O", 0.0569, 0.0985, 0.3235], ["O", 0.7125, 0.4832, 0.3881], ["O", 0.3854, 0.4162, 0.6578], ["O", 0.4894, 0.5133, 0.5388], ["Zr", 0.782, 0.6888, 0.6643], ["O", 0.1962, 0.195, 0.6163], ["O", 0.3209, 0.0175, 0.7929], ["N", 0.7834, 0.4091, 0.48], ["Zr", 0.45, 0.4486, 0.4483], ["O", 0.2554, 0.5551, 0.6702], ["O", 0.5417, 0.147, 0.4909], ["O", 0.6127, 0.6244, 0.717], ["N", 0.9148, 0.6498, 0.7089], ["O", 0.0209, 0.8426, 0.8011], ["Zr", 0.8717, 0.3106, 0.5044], ["O", 0.9192, 0.4571, 0.2977], ["Zr", 0.4447, 0.701, 0.4013], ["Zr", 0.1809, 0.7921, 0.5233], ["O", 0.6097, 0.9674, 0.768], ["O", 0.5207, 0.8594, 0.4461], ["H", 0.541, 0.949, 0.2293], ["H", 0.2687, 0.4589, 0.3361], ["H", 0.6435, 0.9568, 0.3177], ["H", 0.0182, 0.1015, 0.2896], ["H", 0.8661, 0.3529, 0.9254], ["H", 0.4694, 0.403, 0.8733], ["H", 0.9612, 0.4895, 0.8946], ["H", 0.3829, 0.5985, 0.8828]]}, "definitions": "The barrier for holes is the channel's valence edge less the insulator's, and that for electrons is the insulator's conduction edge less the channel's. By our own rule, the glass's valence edge passes over one filled level for every 20 anions, which in oxides usually puts it 0.2 to 0.7 eV under the highest, and with nitrogen can put it further. Its conduction edge passes over up to as many empty levels that are spread over fewer than ten atoms.", "run_times": ["r²SCAN and HSE06 on the channel in our DFT code, 2 runs (3 to 12 atoms): 17 to 235 s each on 16 vCPUs (AMD EPYC, Intel Xeon).", "melt, quench and vibrations of the glass with PET-MAD, 6 runs (101 atoms): 2,112 to 2,162 s each on 4 vCPUs (AMD EPYC).", "r²SCAN relaxation of the glass in our DFT code, 6 runs (101 atoms): 88 to 740 s each on 16 vCPUs (AMD EPYC).", "levels of the glass in our DFT code, once with HSE06 and twice with dielectric-dependent PBE0, 6 runs (101 atoms): 194 to 850 s each on 16 vCPUs (AMD EPYC, Intel Xeon).", "melt and quench of the film with PET-MAD, 16 runs (150 atoms): 984 to 2,582 s each on 4 vCPUs (AMD EPYC, Intel Xeon).", "relaxation of the sheet on the film with PET-MAD and D3, 16 runs (186 atoms): 273 to 672 s each on 4 vCPUs (AMD EPYC, Intel Xeon).", "r²SCAN+rVV10 relaxation of the stack in our DFT code, 16 runs (186 atoms): 106 to 257 s each on 16 vCPUs (AMD EPYC, Intel Xeon)."]}